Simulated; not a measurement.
{"material": "amorphous SiO₂/largely crystalline HfO₂ with an oxide layer of 50% Ag and 50% Ba", "family": "dipole layers between amorphous silica and largely crystalline hafnia", "design": {"dopant": "Ag", "codopant": "Ba", "share": 50}, "added_cations_1e14_per_cm2": {"Ag": 3.63, "Ba": 3.63}, "method": "Learned potentials made this structure. NEP89 quenched the two films, and PET-MAD relaxed them, and then, with every mass set to 25 u, melted the middle of the stack at 5000 K, held it at 3200 K for 4.5 ps, cooled it to 1400 K in 9 ps and then to 100 K, and relaxed it. r²SCAN at 500 eV (PAW, Γ point, dipole correction) then relaxed it for up to 12 steps, towards 0.12 eV/Å. Atoms tagged 0 stayed where the potentials put them, and those tagged 2 moved as one body. The undoped stacks' and crystalline oxides' values were calculated beforehand in the DFT code, with the same PAW files. A threshold shift is the vacuum step of a blank, which is the same stack with a layer of HfO₂, less this stack's.", "check_against_measurements": "This method missed its check: for six elements, differences between mean shifts were 0.32 V off, where 0.25 was allowed and predicting no change gives 0.44. That supports a large change's direction, and not its size. The other quantities are unchecked. No measured shift was compared for Ag. No measured shift was compared for Ba.", "limits": "There is no silicon channel, gate metal or fixed charge, and the layer was put at the interface by hand. The potentials have no explicit long-range electrostatics. PET-MAD's energies favour large dipoles more than r²SCAN's do, so it probably exaggerates differences between layers. The slab's free faces can set its gap. The melt's height is fixed by an assumed volume for each oxide, which the added thickness mostly repeats.", "note": "This is one small glass. Its step scatters from glass to glass by 0.6 to 1.2 V, depending on the layer, so only the mean of many is a prediction. A state's shares are as the DFT code divides it among the atoms, and another division would give other shares.", "zero_of_the_shifts": "The blank only adds HfO₂ to HfO₂, which should shift nothing, yet its vacuum step lies 0.26 ± 0.05 V from that of the stack with no layer, for an unknown cause. So the zero of these shifts is unsure by about that much, and those from the blank were mostly more negative than the measured ones.", "threshold_shift_of_all_cells_V": {"mean": -1.157, "standard_error": 0.089, "cells": 121, "mean_from_the_stack_with_no_layer": -0.899}, "r2SCAN": {"vacuum_step_hafnia_less_silica_eV": -0.416, "slab_gap_eV": 2.931, "highest_filled_state_shares": {"O": 0.46, "Si": 0.01, "Hf": 0.02, "Ba": 0.01, "Ag": 0.5}, "lowest_empty_state_shares": {"O": 0.4, "Si": 0.03, "Hf": 0.07, "Ba": 0.07, "Ag": 0.42}, "threshold_shift_V": -1.203, "largest_force_left_eV_per_angstrom": 0.094, "dopants": {"Ag": {"effective_coordination_number": 2.93, "oxygen_bond_angstrom": 2.226, "share_of_its_oxygens_on_Si": 0.42, "share_of_its_oxygens_on_Hf": 0.58}, "Ba": {"effective_coordination_number": 5.28, "oxygen_bond_angstrom": 2.71, "share_of_its_oxygens_on_Si": 0.57, "share_of_its_oxygens_on_Hf": 0.52}}, "Si_O_Si_bridges": 43, "oxygens_on_one_Si": 10, "O_O_bonds": 0}, "structure_from_the_learned_potentials": {"cell_angstrom": [10.5, 10.5, 29.0], "elements": "O O O O O O Si Si O Si Si O Si Si O O O Si O O O O O Si O Si O O O O O O Si O O Si Si Si O Si O O O O Si O O O Si O O Si Si Si O Si O O O Si O Si O O O Si O O O Si O O O Hf O Hf O O Hf O O O O O Hf Hf O O O O O O Hf O Hf O O O O Hf O O O O O O Hf Hf Hf Hf O O Hf O O O Hf Hf O O O Hf O O O Hf Hf Hf O Hf O O O Hf Hf O O Hf O O O O O Hf Ba Ag Ba Ag Ag O O Ag Ba O O O O Ba", "tags": "01001011010111000000111110000110010111011001010100001110001000111111111121122112221212221211211211112221111212112222212221212222212112111211211111111111111111", "positions_angstrom": [[6.141, 8.973, 7.418], [2.573, 6.349, 13.894], [9.391, 1.949, 9.178], [10.166, 5.298, 6.372], [0.82, 7.832, 10.089], [6.963, 2.756, 8.53], [8.332, 3.194, 9.271], [10.177, 0.422, 12.473], [1.742, 6.793, 5.6], [4.942, 8.665, 10.368], [8.683, 5.002, 6.978], [8.47, 3.431, 13.5], [8.778, 4.042, 11.97], [5.016, 9.854, 15.623], [5.403, 3.307, 6.572], [3.148, 7.397, 7.776], [1.824, 9.548, 8.101], [3.17, 6.574, 6.372], [3.683, 3.306, 8.55], [4.172, 9.455, 9.167], [6.572, 8.554, 10.28], [6.104, 4.351, 13.703], [8.273, 5.518, 12.48], [3.705, 3.168, 10.194], [4.434, 7.099, 10.354], [0.199, 6.823, 6.122], [8.494, 9.266, 6.694], [4.538, 7.1, 5.643], [6.724, 8.22, 5.122], [4.34, 1.863, 10.768], [10.204, 3.9, 11.288], [7.877, 6.436, 6.756], [0.592, 8.653, 8.688], [2.21, 3.443, 10.816], [10.077, 9.801, 9.171], [9.044, 0.419, 9.65], [10.493, 7.934, 11.5], [5.815, 8.843, 13.11], [7.638, 0.006, 8.932], [7.331, 7.392, 11.172], [4.936, 8.622, 14.463], [3.407, 5.007, 6.623], [8.854, 4.558, 8.551], [0.407, 6.707, 12.469], [5.357, 8.448, 6.061], [6.533, 7.44, 12.626], [4.016, 9.436, 6.403], [4.908, 0.838, 14.988], [8.147, 7.855, 5.912], [7.968, 3.675, 6.292], [6.979, 1.038, 6.584], [7.304, 10.127, 7.405], [1.062, 3.241, 11.911], [5.294, 5.758, 10.001], [6.968, 9.914, 13.374], [4.506, 4.257, 7.539], [0.11, 7.644, 7.524], [5.345, 5.358, 8.452], [8.892, 7.786, 11.172], [3.329, 9.028, 7.851], [9.567, 7.525, 5.144], [6.842, 2.643, 6.92], [7.823, 3.382, 10.831], [9.677, 0.583, 13.978], [4.766, 9.299, 11.88], [7.604, 4.892, 13.872], [4.586, 4.505, 10.762], [3.612, 9.521, 16.441], [6.835, 6.021, 10.435], [1.092, 5.807, 13.666], [9.001, 0.55, 11.285], [0.789, 1.655, 12.232], [10.306, 3.512, 23.876], [3.365, 9.246, 18.582], [10.21, 7.718, 19.666], [10.304, 10.203, 22.35], [5.055, 9.084, 22.063], [6.848, 5.266, 20.162], [5.072, 6.547, 19.729], [5.054, 6.362, 21.864], [5.055, 3.833, 22.054], [6.802, 3.513, 23.873], [3.496, 2.448, 19.645], [8.554, 9.088, 22.058], [5.182, 1.336, 19.852], [6.804, 4.951, 22.344], [10.307, 6.319, 23.816], [10.302, 1.069, 23.827], [6.788, 2.39, 19.52], [1.554, 9.083, 22.059], [8.892, 2.618, 17.952], [3.249, 5.212, 20.227], [1.554, 7.61, 23.447], [3.195, 10.472, 20.232], [3.171, 4.025, 18.438], [8.555, 3.838, 22.062], [8.587, 10.359, 18.167], [1.543, 0.023, 18.127], [10.281, 2.468, 20.124], [6.748, 9.157, 18.439], [5.062, 1.112, 21.866], [8.554, 6.365, 21.861], [3.301, 8.759, 23.878], [6.804, 7.768, 19.983], [9.156, 5.386, 17.885], [1.713, 8.004, 18.129], [10.344, 3.859, 18.649], [1.554, 2.364, 23.452], [8.432, 6.522, 19.669], [5.054, 7.612, 23.45], [1.543, 5.276, 18.213], [7.872, 5.768, 15.172], [10.307, 4.949, 22.344], [3.305, 6.316, 23.82], [1.559, 6.36, 21.862], [10.303, 8.76, 23.874], [3.304, 10.197, 22.349], [10.413, 9.192, 18.296], [6.804, 6.319, 23.818], [6.805, 8.761, 23.876], [8.556, 1.118, 21.866], [1.521, 1.307, 19.743], [1.556, 3.831, 22.058], [10.268, 5.207, 20.223], [3.306, 3.51, 23.875], [3.305, 4.949, 22.345], [8.554, 7.615, 23.446], [5.056, 2.365, 23.448], [3.307, 1.068, 23.819], [8.564, 1.328, 19.652], [1.55, 1.111, 21.869], [4.791, 5.27, 18.135], [3.321, 7.73, 20.025], [6.805, 10.203, 22.351], [9.269, 6.641, 16.334], [10.367, 10.445, 20.111], [5.053, 0.06, 18.383], [8.555, 2.365, 23.453], [6.888, 10.434, 20.202], [1.434, 2.698, 18.169], [6.809, 1.07, 23.827], [3.478, 3.415, 16.571], [5.003, 7.981, 18.192], [1.566, 6.646, 19.747], [3.26, 6.835, 16.172], [8.729, 9.021, 14.567], [7.944, 1.289, 15.836], [6.749, 4.073, 17.996], [4.995, 3.849, 15.354], [1.245, 4.179, 13.247], [0.22, 5.95, 15.045], [4.279, 5.518, 12.943], [2.317, 1.322, 15.798], [0.271, 9.398, 12.199], [6.453, 9.632, 16.384], [8.118, 7.641, 17.86], [10.064, 8.505, 16.359], [6.068, 1.646, 12.379]]}, "structure_after_r2SCAN": {"cell_angstrom": [10.5, 10.5, 29.0], "elements": "O O O O O O Si Si O Si Si O Si Si O O O Si O O O O O Si O Si O O O O O O Si O O Si Si Si O Si O O O O Si O O O Si O O Si Si Si O Si O O O Si O Si O O O Si O O O Si O O O Hf O Hf O O Hf O O O O O Hf Hf O O O O O O Hf O Hf O O O O Hf O O O O O O Hf Hf Hf Hf O O Hf O O O Hf Hf O O O Hf O O O Hf Hf Hf O Hf O O O Hf Hf O O Hf O O O O O Hf Ba Ag Ba Ag Ag O O Ag Ba O O O O Ba", "tags": "01001011010111000000111110000110010111011001010100001110001000111111111121122112221212221211211211112221111212112222212221212222212112111211211111111111111111", "positions_angstrom": [[6.141, 8.973, 7.418], [2.541, 6.298, 13.788], [9.391, 1.949, 9.178], [10.166, 5.298, 6.372], [0.856, 7.803, 10.05], [6.963, 2.756, 8.53], [8.333, 3.19, 9.268], [10.233, 0.357, 12.438], [1.742, 6.793, 5.6], [4.979, 8.638, 10.326], [8.683, 5.002, 6.978], [8.447, 3.347, 13.474], [8.79, 3.952, 11.956], [4.99, 9.808, 15.469], [5.403, 3.307, 6.572], [3.148, 7.397, 7.776], [1.824, 9.548, 8.101], [3.17, 6.574, 6.372], [3.683, 3.306, 8.55], [4.172, 9.455, 9.167], [6.601, 8.484, 10.172], [6.093, 4.289, 13.515], [8.333, 5.445, 12.439], [3.718, 3.135, 10.181], [4.457, 7.074, 10.352], [0.199, 6.823, 6.122], [8.494, 9.266, 6.694], [4.538, 7.1, 5.643], [6.724, 8.22, 5.122], [4.333, 1.805, 10.712], [10.205, 3.764, 11.26], [7.877, 6.436, 6.756], [0.592, 8.653, 8.688], [2.221, 3.41, 10.776], [10.077, 9.801, 9.171], [9.049, 0.418, 9.652], [10.514, 7.862, 11.452], [5.898, 8.801, 13.035], [7.638, 0.006, 8.932], [7.368, 7.344, 11.085], [4.986, 8.541, 14.347], [3.407, 5.007, 6.623], [8.854, 4.558, 8.551], [0.403, 6.604, 12.372], [5.357, 8.448, 6.061], [6.6, 7.404, 12.544], [4.016, 9.436, 6.403], [4.866, 0.755, 14.761], [8.147, 7.855, 5.912], [7.968, 3.675, 6.292], [6.979, 1.038, 6.584], [7.304, 10.127, 7.405], [1.088, 3.149, 11.864], [5.305, 5.722, 10.008], [7.058, 9.868, 13.295], [4.506, 4.257, 7.539], [0.11, 7.644, 7.524], [5.345, 5.358, 8.452], [8.926, 7.726, 11.074], [3.329, 9.028, 7.851], [9.567, 7.525, 5.144], [6.842, 2.643, 6.92], [7.809, 3.342, 10.816], [9.798, 0.555, 13.951], [4.861, 9.302, 11.819], [7.578, 4.824, 13.782], [4.603, 4.462, 10.755], [3.587, 9.464, 16.258], [6.858, 5.957, 10.401], [1.074, 5.715, 13.584], [9.032, 0.523, 11.283], [0.874, 1.55, 12.15], [10.285, 3.43, 23.662], [3.344, 9.173, 18.398], [10.184, 7.63, 19.454], [10.283, 10.121, 22.137], [5.034, 9.003, 21.85], [6.822, 5.176, 19.932], [5.053, 6.469, 19.52], [5.033, 6.281, 21.65], [5.034, 3.751, 21.84], [6.782, 3.432, 23.66], [3.468, 2.363, 19.454], [8.533, 9.006, 21.844], [5.173, 1.281, 19.644], [6.784, 4.87, 22.13], [10.286, 6.237, 23.602], [10.281, 0.988, 23.614], [6.781, 2.307, 19.261], [1.533, 9.001, 21.845], [8.912, 2.516, 17.74], [3.226, 5.123, 20.008], [1.533, 7.529, 23.234], [3.161, 10.391, 20.029], [3.139, 3.929, 18.236], [8.534, 3.756, 21.848], [8.577, 10.274, 17.966], [1.528, -0.052, 17.92], [10.268, 2.388, 19.932], [6.732, 9.088, 18.262], [5.041, 1.03, 21.653], [8.534, 6.283, 21.648], [3.281, 8.677, 23.664], [6.781, 7.694, 19.801], [9.108, 5.287, 17.715], [1.695, 7.921, 17.934], [10.33, 3.773, 18.458], [1.534, 2.282, 23.239], [8.403, 6.438, 19.482], [5.033, 7.53, 23.237], [1.519, 5.187, 17.997], [7.775, 5.704, 15.083], [10.286, 4.868, 22.131], [3.284, 6.234, 23.606], [1.538, 6.278, 21.648], [10.282, 8.678, 23.661], [3.284, 10.115, 22.136], [10.409, 9.114, 18.113], [6.783, 6.238, 23.605], [6.784, 8.679, 23.663], [8.535, 1.036, 21.653], [1.512, 1.229, 19.539], [1.536, 3.749, 21.844], [10.258, 5.131, 20.018], [3.285, 3.428, 23.661], [3.285, 4.867, 22.131], [8.533, 7.533, 23.232], [5.035, 2.284, 23.235], [3.286, 0.986, 23.605], [8.556, 1.244, 19.446], [1.53, 1.029, 21.656], [4.729, 5.219, 17.911], [3.304, 7.647, 19.818], [6.784, 10.121, 22.138], [9.219, 6.557, 16.194], [10.351, 10.362, 19.897], [5.021, -0.017, 18.203], [8.534, 2.283, 23.239], [6.872, 10.37, 19.995], [1.418, 2.614, 17.966], [6.788, 0.988, 23.613], [3.511, 3.242, 16.408], [4.997, 7.91, 17.998], [1.544, 6.554, 19.535], [3.362, 6.764, 16.042], [8.744, 8.978, 14.51], [7.924, 1.248, 15.696], [6.7, 4.012, 17.734], [4.986, 3.712, 15.156], [1.255, 4.083, 13.198], [0.16, 5.82, 14.923], [4.255, 5.436, 12.948], [2.233, 1.228, 15.588], [0.286, 9.319, 12.161], [6.424, 9.626, 16.23], [8.078, 7.564, 17.674], [10.047, 8.414, 16.174], [6.022, 1.599, 12.37]]}, "run_times": ["melt and quench of 2 cells with the learned potential PET-MAD, 64 runs (158 atoms): 1,926 to 5,491 s each on 4 vCPUs (AMD EPYC, Intel Xeon).", "r²SCAN relaxation, 122 runs (158 atoms): 113 to 1,238 s each on 16 vCPUs (AMD EPYC, Intel Xeon).", "HSE06 single point, 3 runs (158 atoms): 436 to 869 s each on 16 vCPUs (AMD EPYC, Intel Xeon)."]}